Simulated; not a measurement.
{"formula": "RbK3Ru2O8", "space_group": "P-3m1", "property": "Mössbauer parameters", "of": {"nucleus": "99Ru"}, "method": {"name": "r²SCAN", "program": "dft", "known_error": "In our tests its isomer shifts missed 11 measured ones by 0.06 mm/s on average, of a range of 1.9."}, "notes": ["The parameters are for atoms at rest. Velocities are for the γ ray of 89.4 keV. The coupling is eQVzz, for the excited level's tabulated quadrupole moment Q of +231 mb (Stone, IAEA, INDC(NDS)-0833, 2021).", "The hyperfine field rests on the calculated magnetic order, leaves out its orbital and dipolar parts, which can be as large, and isn't given as a value. In our tests on two oxides, with parallel spins, it was 0.9 and 2.9 times the measured one.", "The isomer shift is against Ru metal, from the density at the nucleus by a straight line that is fitted to the measured shifts of 11 sites. Four of those are complex ions, which we calculated in salts of our own choice. We haven't compared this nucleus's calculated couplings with measured ones.", "The gradients are those of the magnetic state, whose order, uneven filling of the orbitals or slight distortion can give a site a gradient or an asymmetry that the structure's symmetry forbids.", "The gradient at Ru depends on how its open d shell is filled, which spin–orbit coupling, left out here, can change. In our tests on four salts of Fe with nearly degenerate d orbitals, the splittings were mostly 1.6 to 3 times too large.", "The remaining notes are on the crystal's structure and ground state.", "r²SCAN can choose the wrong magnetic order, or give one to a crystal that really has none."], "caution": "The crystal's structure or ground state is in some doubt; see the notes after the results.", "structure": {"cell": {"a": 6.15, "c": 8.33}, "sites": [["Rb", "1a", 0, 0, 0], ["K", "1b", 0, 0, 0.5], ["K", "2d", "1/3", "2/3", 0.1804], ["Ru", "2d", "1/3", "2/3", 0.6891], ["O", "2d", "1/3", "2/3", 0.4795], ["O", "6i", 0.1793, 0.8207, 0.7707]], "relaxed_in": "r²SCAN", "starting_structure": "a calculated one from the Alexandria database"}, "values": {"sites": {"Ru": {"isomer_shift_mm_per_s": 0.47, "quadrupole_coupling_mm_per_s": 0.06, "Vzz_1e21_V_per_m2": 0.72, "asymmetry": 0.06, "Vzz_axis": "along c (towards a neighbouring O)", "contact_hyperfine_field_T": null}}}, "ground_state": {"method": "r²SCAN", "program": "dft", "energy_above_hull_meV_per_atom": 67, "magnetic_order": "antiferromagnetic"}, "notes_on_the_results": {"notes": ["At Ru the calculation gives a contact hyperfine field of size 31.0 T.", "By Löwdin's projections, Ru's d orbitals hold 5.98 electrons, and dxy + dx²−y² − (dxz + dyz)/2 − dz² is +0.12, with z along the axis of Vzz. These counts move charge from anions to cations, so they compare only between sites with like neighbours, and to about 0.03 electron. A positive imbalance makes Vzz more positive, but uneven p orbitals, which aren't counted, often outweigh it.", "The remaining notes are on the crystal's structure and ground state.", "Without a U, the gap in r²SCAN of a compound with moments on an open d shell can be several times too narrow.", "The ground state leaves out spin–orbit coupling, which is strong on Ru, and can change or remove the moments, and with them the order and any gap."]}, "run_times": {"this_property": ["r²SCAN single point with electric field gradients (28 atoms, 72 k-points, spin-polarised): 34 s on 16 vCPUs (Intel Xeon).", "r²SCAN single point (28 atoms, 72 k-points, spin-polarised): 24 s on 16 vCPUs (AMD EPYC).", "Together these used 15 vCPU-minutes."]}}